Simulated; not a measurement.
{"series": "Ni(tmeda)Cl2* + H* → Ni(tmeda)Cl* + HCl* (tmeda is tetramethylethylenediamine, C6H16N2), on the clean faces of conductors", "what_changes": "the face", "about": "These values are gathered from the members' own records, and the series may have further members that aren't given here. A pair of members is compared in the methods that have both. The methods disagree on it if two put it in opposite orders, each by more than any stated margin, and it's otherwise too close to tell if one is within that margin. Signs are counted likewise. A percentage is null where the mean size is within the margin. Agreement between methods doesn't show that they're right.", "quantities": [{"quantity": "the reaction's energy, in eV", "methods_and_checks": ["Plane-wave PAW DFT. rev-vdW-DF2 made the structures and vibrations, from starts that learned potentials proposed, and r²SCAN+rVV10, optB88-vdW and RPBE are single points on those structures. optB88-vdW is close kin to rev-vdW-DF2, so their agreement shows little, and RPBE has no dispersion, so it binds large fragments too weakly. A star marks what is adsorbed. Each fragment is alone in its cell on a clean face, where a film that grows is crowded and rough. Energies are electronic, with no zero-point energy unless they say so. Against 9 binding energies of H, O and small molecules on Ru, Rh and Ir, derived from measurements, the mean absolute error was 0.33 eV (29% of the mean size) in rev-vdW-DF2, 0.49 (43%) in r²SCAN+rVV10, 0.33 (29%) in optB88-vdW and 0.29 (25%) in RPBE. In rev-vdW-DF2, all of them were too strong. RPBE's error is mostly that of NH₃ and two alkanes, which it binds too weakly or not at all. In rev-vdW-DF2, 7 differences between them of over 0.2 eV (0.61 on average) were 25% off, and 100% had the right sign. So rev-vdW-DF2 missed our pass mark (0.2 eV and 25%, with differences under 50% off and 85% right in sign). Trends between faces are barely tested. No measured case had a halogen, a precursor or a large ligand, or was on Mo or a compound. In all 26 whole reactions that were checked against tabulated enthalpies (of metal halides, carbonyls and RuO₄), all four methods put the way from the gaseous precursor to the film too far uphill, by a mean 1.6 to 1.9 eV a molecule (47% to 57% of the mean size). Their spread doesn't show this error, and how it's shared among the steps is unknown."], "members": [{"member": "Ni(111)", "note": "Ni(tmeda)Cl2* is taken as it lands from the gas, with no full bond from its Ni to the slab. A form with one may be much lower, and may be the one in which it lands on another face.", "rev-vdW-DF2": 0.57, "r²SCAN+rVV10": 0.89, "optB88-vdW": 0.55, "RPBE": 0.45}, {"member": "NiAl(110)", "note": "Ni(tmeda)Cl2* is taken as it lands from the gas, with no full bond from its Ni to the slab. A form with one may be much lower, and may be the one in which it lands on another face.", "rev-vdW-DF2": 0.15, "r²SCAN+rVV10": 0.7, "optB88-vdW": 0.18, "RPBE": 0.19}, {"member": "NiSi(010)", "rev-vdW-DF2": 0.85, "r²SCAN+rVV10": 1.01, "optB88-vdW": 0.87, "RPBE": 0.77}, {"member": "NiSi(111)", "rev-vdW-DF2": -0.47, "r²SCAN+rVV10": -0.11, "optB88-vdW": -0.25, "RPBE": -0.22}, {"member": "NiSi₂(111)", "note": "Ni(tmeda)Cl2* is taken as it lands from the gas, with no full bond from its Ni to the slab. A form with one may be much lower, and may be the one in which it lands on another face.", "rev-vdW-DF2": -0.39, "r²SCAN+rVV10": 0.04, "optB88-vdW": -0.24, "RPBE": -0.17}, {"member": "Ni₂Al₃(10-11)", "rev-vdW-DF2": 1.61, "r²SCAN+rVV10": 1.75, "optB88-vdW": 1.73, "RPBE": 1.31}, {"member": "δ-Ni₂Si(100)", "note": "Ni(tmeda)Cl2* is taken as it lands from the gas, with no full bond from its Ni to the slab. A form with one may be much lower, and may be the one in which it lands on another face.", "rev-vdW-DF2": -0.3, "r²SCAN+rVV10": -0.28, "optB88-vdW": -0.14, "RPBE": 0.01}]}, {"quantity": "the barrier, as the rise from the reactants to the highest of them, the top and the products, in eV"}]}